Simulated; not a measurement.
{"series": "On the (10-14) face of a dichloride of the CdCl₂ type, a metal atom takes 1 OH in exchange for the surface's halide", "what_changes": "the compound", "about": "These values are gathered from the members' own records, and the series may have further members that aren't given here. A pair of members is compared in the methods that have both. The methods disagree on it if two put it in opposite orders, each by more than any stated margin, and it's otherwise too close to tell if one is within that margin. Signs are counted likewise. A percentage is null where the mean size is within the margin. Agreement between methods doesn't show that they're right.", "quantities": [{"quantity": "the energy to take up the last ligand from its acid, in eV", "methods_and_checks": ["A model of a step in thermal atomic layer etching. Materials and reagents are varied systematically, so this pair needn't be a known or workable etch. Each value is the energy of its equation's right side less the left, so a large positive one is a very unfavourable step. What isn't in square brackets is a gas. Each gas is the one written molecule, though some would condense or form dimers, as those of Al and Ga do strongly. Plane-wave PAW DFT, with no zero-point terms. Learned potentials proposed the structures, r²SCAN+rVV10 converged them, and any other method is a single point on those. RPBE has no dispersion term, so can put a state that dispersion binds, as it does a large adsorbed molecule, far too high. This sort missed our check against the temperatures at which chlorosilanes and TiCl₄ begin to etch fluoride powders, which tests only an order. Over 17 cases, the energy of an atom's whole removal from one flat face in r²SCAN+rVV10 put 28 of 38 like pairs (74%) in the measured order, where the mark was 75% and chance gives 50%. Those cases rest on seven slabs, and no other ligand or sort of surface was tested. With two or more ligands on the atom, one search alone can miss a far lower form. "], "members": [{"member": "CoCl₂", "note": "[surface] + H₂O → [Co with 1 OH] + HCl. With 1 OH, 1 OH lies under the surface, and no way there was calculated. So that state's energy isn't that of binding on top. HSE06-D3(BJ) is less sure here.", "r²SCAN+rVV10": 0.34, "HSE06-D3(BJ)": 0.45, "rev-vdW-DF2": 0.43, "RPBE": 0.4, "ωB97M-V": 0.31}, {"member": "MgCl₂", "note": "[surface] + H₂O → [Mg with 1 OH] + HCl. With 1 OH, 1 OH lies under the surface, and no way there was calculated. So that state's energy isn't that of binding on top.", "r²SCAN+rVV10": 0.0, "HSE06-D3(BJ)": 0.13, "rev-vdW-DF2": -0.01, "RPBE": -0.01, "ωB97M-V": 0.03}, {"member": "MnCl₂", "note": "[surface] + H₂O → [Mn with 1 OH] + HCl. With 1 OH, 1 OH lies under the surface, and no way there was calculated. So that state's energy isn't that of binding on top.", "r²SCAN+rVV10": 0.34, "HSE06-D3(BJ)": 0.46, "rev-vdW-DF2": 0.36, "RPBE": 0.34, "ωB97M-V": 0.35}, {"member": "NiCl₂", "note": "[surface] + H₂O → [Ni with 1 OH] + HCl. With 1 OH, 1 OH lies under the surface, and no way there was calculated. So that state's energy isn't that of binding on top.", "r²SCAN+rVV10": 0.31, "HSE06-D3(BJ)": 0.41, "rev-vdW-DF2": 0.45, "RPBE": 0.37, "ωB97M-V": 0.26}], "agreement": {"margin": 0.03, "all methods but RPBE": {"on_each_member's_sign": {"agree": 3, "disagree": 0, "too_close_to_tell": 1}, "on_each_pair's_order": {"agree": 3, "disagree": 2, "too_close_to_tell": 1}}, "all methods": {"on_each_member's_sign": {"agree": 3, "disagree": 0, "too_close_to_tell": 1}, "on_each_pair's_order": {"agree": 3, "disagree": 2, "too_close_to_tell": 1}}, "HSE06-D3(BJ) against r²SCAN+rVV10": {"on_each_member's_sign": {"agree": 3, "disagree": 0, "too_close_to_tell": 1}, "on_each_pair's_order": {"agree": 3, "disagree": 0, "too_close_to_tell": 3}, "mean_difference": 0.115, "mean_absolute_difference_as_percent_of_the_mean_size": 46.5, "mean_absolute_difference_in_changes_between_members_as_percent_of_their_mean_size": 9.5}, "rev-vdW-DF2 against r²SCAN+rVV10": {"on_each_member's_sign": {"agree": 3, "disagree": 0, "too_close_to_tell": 1}, "on_each_pair's_order": {"agree": 3, "disagree": 0, "too_close_to_tell": 3}, "mean_difference": 0.06, "mean_absolute_difference_as_percent_of_the_mean_size": 26.3, "mean_absolute_difference_in_changes_between_members_as_percent_of_their_mean_size": 49.5}, "ωB97M-V against r²SCAN+rVV10": {"on_each_member's_sign": {"agree": 3, "disagree": 0, "too_close_to_tell": 1}, "on_each_pair's_order": {"agree": 3, "disagree": 0, "too_close_to_tell": 3}, "mean_difference": -0.01, "mean_absolute_difference_as_percent_of_the_mean_size": 12.1, "mean_absolute_difference_in_changes_between_members_as_percent_of_their_mean_size": 26.7}, "RPBE against r²SCAN+rVV10": {"on_each_member's_sign": {"agree": 3, "disagree": 0, "too_close_to_tell": 1}, "on_each_pair's_order": {"agree": 3, "disagree": 0, "too_close_to_tell": 3}, "mean_difference": 0.0275, "mean_absolute_difference_as_percent_of_the_mean_size": 13.1, "mean_absolute_difference_in_changes_between_members_as_percent_of_their_mean_size": 25.7}}}, {"quantity": "the energy for the atom to leave with its ligands, in eV", "methods_and_checks": ["A model of a step in thermal atomic layer etching. Materials and reagents are varied systematically, so this pair needn't be a known or workable etch. Each value is the energy of its equation's right side less the left, so a large positive one is a very unfavourable step. What isn't in square brackets is a gas. Each gas is the one written molecule, though some would condense or form dimers, as those of Al and Ga do strongly. Plane-wave PAW DFT, with no zero-point terms. Learned potentials proposed the structures, r²SCAN+rVV10 converged them, and any other method is a single point on those. RPBE has no dispersion term, so can put a state that dispersion binds, as it does a large adsorbed molecule, far too high. This sort missed our check against the temperatures at which chlorosilanes and TiCl₄ begin to etch fluoride powders, which tests only an order. Over 17 cases, the energy of an atom's whole removal from one flat face in r²SCAN+rVV10 put 28 of 38 like pairs (74%) in the measured order, where the mark was 75% and chance gives 50%. Those cases rest on seven slabs, and no other ligand or sort of surface was tested. With two or more ligands on the atom, one search alone can miss a far lower form. "], "members": [{"member": "CoCl₂", "note": "[Co with 1 OH] → [vacancy] + CoCl(OH). With 1 OH, 1 OH lies under the surface, and no way there was calculated. So that state's energy isn't that of binding on top. HSE06-D3(BJ) is less sure here.", "r²SCAN+rVV10": 3.31, "HSE06-D3(BJ)": 3.46, "rev-vdW-DF2": 2.42, "RPBE": 1.24, "ωB97M-V": 3.63}, {"member": "MgCl₂", "note": "[Mg with 1 OH] → [vacancy] + MgCl(OH). With 1 OH, 1 OH lies under the surface, and no way there was calculated. So that state's energy isn't that of binding on top.", "r²SCAN+rVV10": 4.24, "HSE06-D3(BJ)": 4.26, "rev-vdW-DF2": 3.87, "RPBE": 2.85, "ωB97M-V": 4.2}, {"member": "MnCl₂", "note": "[Mn with 1 OH] → [vacancy] + MnCl(OH). With 1 OH, 1 OH lies under the surface, and no way there was calculated. So that state's energy isn't that of binding on top.", "r²SCAN+rVV10": 3.35, "HSE06-D3(BJ)": 3.48, "rev-vdW-DF2": 2.72, "RPBE": 1.55, "ωB97M-V": 3.65}, {"member": "NiCl₂", "note": "[Ni with 1 OH] → [vacancy] + NiCl(OH). With 1 OH, 1 OH lies under the surface, and no way there was calculated. So that state's energy isn't that of binding on top.", "r²SCAN+rVV10": 3.93, "HSE06-D3(BJ)": 3.74, "rev-vdW-DF2": 3.0, "RPBE": 1.76, "ωB97M-V": 4.02}], "agreement": {"margin": 0.03, "all methods but RPBE": {"on_each_member's_sign": {"agree": 4, "disagree": 0}, "on_each_pair's_order": {"agree": 5, "disagree": 0, "too_close_to_tell": 1}}, "all methods": {"on_each_member's_sign": {"agree": 4, "disagree": 0}, "on_each_pair's_order": {"agree": 5, "disagree": 0, "too_close_to_tell": 1}}, "HSE06-D3(BJ) against r²SCAN+rVV10": {"on_each_member's_sign": {"agree": 4, "disagree": 0}, "on_each_pair's_order": {"agree": 5, "disagree": 0, "too_close_to_tell": 1}, "mean_difference": 0.0275, "mean_absolute_difference_as_percent_of_the_mean_size": 3.3, "mean_absolute_difference_in_changes_between_members_as_percent_of_their_mean_size": 33.5}, "rev-vdW-DF2 against r²SCAN+rVV10": {"on_each_member's_sign": {"agree": 4, "disagree": 0}, "on_each_pair's_order": {"agree": 6, "disagree": 0}, "mean_difference": -0.705, "mean_absolute_difference_as_percent_of_the_mean_size": 19.0, "mean_absolute_difference_in_changes_between_members_as_percent_of_their_mean_size": 57.6}, "ωB97M-V against r²SCAN+rVV10": {"on_each_member's_sign": {"agree": 4, "disagree": 0}, "on_each_pair's_order": {"agree": 5, "disagree": 0, "too_close_to_tell": 1}, "mean_difference": 0.167, "mean_absolute_difference_as_percent_of_the_mean_size": 5.1, "mean_absolute_difference_in_changes_between_members_as_percent_of_their_mean_size": 38.3}, "RPBE against r²SCAN+rVV10": {"on_each_member's_sign": {"agree": 4, "disagree": 0}, "on_each_pair's_order": {"agree": 6, "disagree": 0}, "mean_difference": -1.86, "mean_absolute_difference_as_percent_of_the_mean_size": 50.1, "mean_absolute_difference_in_changes_between_members_as_percent_of_their_mean_size": 77.4}}}, {"quantity": "the energy of the whole removal from this site, in eV", "methods_and_checks": ["A model of a step in thermal atomic layer etching. Materials and reagents are varied systematically, so this pair needn't be a known or workable etch. Each value is the energy of its equation's right side less the left, so a large positive one is a very unfavourable step. What isn't in square brackets is a gas. Each gas is the one written molecule, though some would condense or form dimers, as those of Al and Ga do strongly. Plane-wave PAW DFT, with no zero-point terms. Learned potentials proposed the structures, r²SCAN+rVV10 converged them, and any other method is a single point on those. RPBE has no dispersion term, so can put a state that dispersion binds, as it does a large adsorbed molecule, far too high. This sort missed our check against the temperatures at which chlorosilanes and TiCl₄ begin to etch fluoride powders, which tests only an order. Over 17 cases, the energy of an atom's whole removal from one flat face in r²SCAN+rVV10 put 28 of 38 like pairs (74%) in the measured order, where the mark was 75% and chance gives 50%. Those cases rest on seven slabs, and no other ligand or sort of surface was tested. With two or more ligands on the atom, one search alone can miss a far lower form. "], "members": [{"member": "CoCl₂", "note": "[surface] + H₂O → [vacancy] + CoCl(OH) + HCl. HSE06-D3(BJ) is less sure here.", "r²SCAN+rVV10": 3.65, "HSE06-D3(BJ)": 3.9, "rev-vdW-DF2": 2.85, "RPBE": 1.64, "ωB97M-V": 3.94}, {"member": "MgCl₂", "note": "[surface] + H₂O → [vacancy] + MgCl(OH) + HCl.", "r²SCAN+rVV10": 4.24, "HSE06-D3(BJ)": 4.38, "rev-vdW-DF2": 3.86, "RPBE": 2.84, "ωB97M-V": 4.23}, {"member": "MnCl₂", "note": "[surface] + H₂O → [vacancy] + MnCl(OH) + HCl.", "r²SCAN+rVV10": 3.68, "HSE06-D3(BJ)": 3.94, "rev-vdW-DF2": 3.08, "RPBE": 1.89, "ωB97M-V": 3.99}, {"member": "NiCl₂", "note": "[surface] + H₂O → [vacancy] + NiCl(OH) + HCl.", "r²SCAN+rVV10": 4.23, "HSE06-D3(BJ)": 4.15, "rev-vdW-DF2": 3.46, "RPBE": 2.13, "ωB97M-V": 4.29}], "agreement": {"margin": 0.03, "all methods but RPBE": {"on_each_member's_sign": {"agree": 4, "disagree": 0}, "on_each_pair's_order": {"agree": 4, "disagree": 1, "too_close_to_tell": 1}}, "all methods": {"on_each_member's_sign": {"agree": 4, "disagree": 0}, "on_each_pair's_order": {"agree": 4, "disagree": 1, "too_close_to_tell": 1}}, "HSE06-D3(BJ) against r²SCAN+rVV10": {"on_each_member's_sign": {"agree": 4, "disagree": 0}, "on_each_pair's_order": {"agree": 4, "disagree": 0, "too_close_to_tell": 2}, "mean_difference": 0.142, "mean_absolute_difference_as_percent_of_the_mean_size": 4.6, "mean_absolute_difference_in_changes_between_members_as_percent_of_their_mean_size": 48.7}, "rev-vdW-DF2 against r²SCAN+rVV10": {"on_each_member's_sign": {"agree": 4, "disagree": 0}, "on_each_pair's_order": {"agree": 4, "disagree": 0, "too_close_to_tell": 2}, "mean_difference": -0.638, "mean_absolute_difference_as_percent_of_the_mean_size": 16.1, "mean_absolute_difference_in_changes_between_members_as_percent_of_their_mean_size": 61.6}, "ωB97M-V against r²SCAN+rVV10": {"on_each_member's_sign": {"agree": 4, "disagree": 0}, "on_each_pair's_order": {"agree": 4, "disagree": 0, "too_close_to_tell": 2}, "mean_difference": 0.162, "mean_absolute_difference_as_percent_of_the_mean_size": 4.2, "mean_absolute_difference_in_changes_between_members_as_percent_of_their_mean_size": 51.3}, "RPBE against r²SCAN+rVV10": {"on_each_member's_sign": {"agree": 4, "disagree": 0}, "on_each_pair's_order": {"agree": 4, "disagree": 0, "too_close_to_tell": 2}, "mean_difference": -1.83, "mean_absolute_difference_as_percent_of_the_mean_size": 46.2, "mean_absolute_difference_in_changes_between_members_as_percent_of_their_mean_size": 100.0}}}, {"quantity": "the energy of the whole removal from the bulk crystal, in eV", "methods_and_checks": ["A model of a step in thermal atomic layer etching. Materials and reagents are varied systematically, so this pair needn't be a known or workable etch. Each value is the energy of its equation's right side less the left, so a large positive one is a very unfavourable step. What isn't in square brackets is a gas. Each gas is the one written molecule, though some would condense or form dimers, as those of Al and Ga do strongly. Plane-wave PAW DFT, with no zero-point terms. Learned potentials proposed the structures, r²SCAN+rVV10 converged them, and any other method is a single point on those. RPBE has no dispersion term, so can put a state that dispersion binds, as it does a large adsorbed molecule, far too high. This sort missed our check against the temperatures at which chlorosilanes and TiCl₄ begin to etch fluoride powders, which tests only an order. Over 17 cases, the energy of an atom's whole removal from one flat face in r²SCAN+rVV10 put 28 of 38 like pairs (74%) in the measured order, where the mark was 75% and chance gives 50%. Those cases rest on seven slabs, and no other ligand or sort of surface was tested. With two or more ligands on the atom, one search alone can miss a far lower form. "], "members": [{"member": "CoCl₂", "note": "[Co's share of the crystal] + H₂O → CoCl(OH) + HCl.", "r²SCAN+rVV10": 3.1, "HSE06-D3(BJ)": 3.23, "rev-vdW-DF2": 2.62, "RPBE": 1.54, "ωB97M-V": 3.21}, {"member": "MgCl₂", "note": "[Mg's share of the crystal] + H₂O → MgCl(OH) + HCl.", "r²SCAN+rVV10": 3.57, "HSE06-D3(BJ)": 3.69, "rev-vdW-DF2": 3.21, "RPBE": 2.38, "ωB97M-V": 3.54}, {"member": "MnCl₂", "note": "[Mn's share of the crystal] + H₂O → MnCl(OH) + HCl.", "r²SCAN+rVV10": 3.16, "HSE06-D3(BJ)": 3.34, "rev-vdW-DF2": 2.67, "RPBE": 1.69, "ωB97M-V": 3.37}, {"member": "NiCl₂", "note": "[Ni's share of the crystal] + H₂O → NiCl(OH) + HCl.", "r²SCAN+rVV10": 3.42, "HSE06-D3(BJ)": 3.41, "rev-vdW-DF2": 2.74, "RPBE": 1.63, "ωB97M-V": 3.44}], "agreement": {"margin": 0.03, "all methods but RPBE": {"on_each_member's_sign": {"agree": 4, "disagree": 0}, "on_each_pair's_order": {"agree": 6, "disagree": 0}}, "all methods": {"on_each_member's_sign": {"agree": 4, "disagree": 0}, "on_each_pair's_order": {"agree": 5, "disagree": 1}}, "HSE06-D3(BJ) against r²SCAN+rVV10": {"on_each_member's_sign": {"agree": 4, "disagree": 0}, "on_each_pair's_order": {"agree": 6, "disagree": 0}, "mean_difference": 0.105, "mean_absolute_difference_as_percent_of_the_mean_size": 3.3, "mean_absolute_difference_in_changes_between_members_as_percent_of_their_mean_size": 34.7}, "rev-vdW-DF2 against r²SCAN+rVV10": {"on_each_member's_sign": {"agree": 4, "disagree": 0}, "on_each_pair's_order": {"agree": 6, "disagree": 0}, "mean_difference": -0.502, "mean_absolute_difference_as_percent_of_the_mean_size": 15.2, "mean_absolute_difference_in_changes_between_members_as_percent_of_their_mean_size": 58.1}, "ωB97M-V against r²SCAN+rVV10": {"on_each_member's_sign": {"agree": 4, "disagree": 0}, "on_each_pair's_order": {"agree": 6, "disagree": 0}, "mean_difference": 0.0775, "mean_absolute_difference_as_percent_of_the_mean_size": 2.8, "mean_absolute_difference_in_changes_between_members_as_percent_of_their_mean_size": 48.5}, "RPBE against r²SCAN+rVV10": {"on_each_member's_sign": {"agree": 4, "disagree": 0}, "on_each_pair's_order": {"agree": 5, "disagree": 1}, "mean_difference": -1.5, "mean_absolute_difference_as_percent_of_the_mean_size": 45.4, "mean_absolute_difference_in_changes_between_members_as_percent_of_their_mean_size": 113.2}}}]}